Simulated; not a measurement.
{"subject": "A step of wet etching: the Si–Si bond of SiHF–Si on an edge of a ten-atom cage cut from silicon and capped with H, as on a (100) face, attacked in water by H₂O₂, as an oxidant, with 3 further water molecules", "context": "The cluster is a free molecule that stands for one site of silicon, with no lattice to hold it. The etchant is met in peroxide baths. Clusters and etchants are crossed systematically, so this needn't be a workable etch, and one step's rate isn't a film's etch rate.", "cluster_smiles": "F[SiH:1]1[SiH]2[SiH2][SiH]3[SiH2][SiH]([SiH2]2)[SiH2][SiH:2]1[SiH2]3", "etchant_smiles": "[OH:3][OH:4]", "numbered_atoms": "1 is the centre, 2 leaves it, and 3 or an atom like it attacks, and parts from 4. Protons on N, O, S and halogens are free to move, so the names are of the starting forms.", "total_charge": 0, "method": {"search": "A learned potential (OrbMol-v2), with a correction for the solvent that we fitted to DFT, searched at random for the complexes, intermediates and saddles, with protons passing directly or by way of the other molecules. It kept only paths on which the named etchant breaks the named bond, though a water may bind the centre too, and which leave the cluster's other bonds whole. So an attack by another of the molecules, on another bond or on a capping group may be faster. Most of that search ran on a quicker network that we taught to copy the potential, which then refined the lowest. All structures are closed shells, so no path by way of radicals, or of the solid's own electrons and holes, was searched.", "structures_and_vibrations": "B3LYP-D4 in PySCF, in a C-PCM continuum of water with SMD's radii (but at least 2 Å for metals), then converged the lowest candidates, followed each saddle downhill to both its ends by relaxations in short steps, and gave the vibrations, by differences of its forces. Its basis is def2-SVP on H to F, and def2-TZVP on heavier atoms without the main groups' f functions, with diffuse functions on N, chalcogens and halogens. Every structure, vibration and energy here is from DFT or beyond. ", "energies": "Final energies are single points by PySCF, in the def2-TZVPD basis with density fitting, in SMD's continuum of water at 25 °C, with SMD18's radii for Br and I and at least 2 Å for each metal. Elements past Kr have def2's scalar-relativistic core potentials, and there is no other relativity, no spin–orbit coupling and no counterpoise correction. The second continuum is C-PCM, with 1.2 times the van der Waals radii (1.32 Å for H, and at least 2.4 Å for metals) and no surface tensions. The values in a vacuum are on the same structures. There most ions with two or more negative charges don't bind their last electrons, which only the basis holds in. CCSD(T) is a composite estimate of its basis limit in a vacuum, with ωB97M-V's solvation energy added: Hartree–Fock in quadruple zeta, MP2's correlation extrapolated from triple and quadruple zeta (both by PySCF), and Psi4's DLPNO-CCSD(T) less its local MP2 in triple zeta, with its normal cut-offs, but for a tight one on pairs and looser ones on triples. The bases are jun-cc-pV(n+d)Z for H, B to F and Al to Cl, cc-pwCVnZ for the d block, and aug-cc-pwCVnZ less its highest diffuse shell for the heavier p block, with core potentials from Cu on. The d block's outer cores and the heavier p block's d shells are correlated, and other cores are frozen. On 14 small reactions of ours, the local approximation was 0.014 eV (0.6% of their mean size) from canonical CCSD(T) on average, and at most 0.04 eV (3%), and bound every complex a little too weakly.", "charges_and_bond_orders": "Charges, Wiberg's bond orders (both in intrinsic atomic orbitals) and frontier levels are ωB97M-V's in SMD. Atoms are numbered by their lines in that point's own structure, and angles are in degrees.", "free_energies": "A free energy adds to each method's energy the zero-point and thermal terms of a rigid rotor and harmonic oscillator, with Grimme's free-rotor entropy for soft modes, at 1 mol/L. Each state is the lowest arrangement that was found for it, with no symmetry number or entropy of conformers, so values are for one bond. Changes of conformer and of hydrogen bonds, the moves of protons away from an intermediate's centre or within the reactants' and products' complexes, and a metal's uptake of water are all taken to be fast.", "barriers_and_rates": "The barrier is the largest rise in free energy along the path, from the separate reactants, their complex, or any intermediate that is reached before that rise's top. B3LYP-D4, with estimated thermal terms, judges which minima off the path are so reached. But where such a minimum seemed deep enough to raise the barrier, and its way in lay within about 30 kJ/mol of that top, ωB97M-V at 25 °C settles it for all methods. Every method's barrier is along the path that is lowest by ωB97M-V, which needn't be its own lowest. Rates are Eyring's, with no tunnelling or recrossing. The continuum is that of pure water at 25 °C at every temperature, which is a rough stand-in for a hot or concentrated bath, and its own entropy is counted in the energy. Bringing molecules together costs a gas's entropy here, so a barrier from the separate reactants probably grows too fast with temperature, by roughly 15 kJ/mol in 100 K, and these rates give no reliable activation energy."}, "known_errors": "These calculations missed their check against measurements, in every method. On 31 measured rates of molecules in water, ωB97M-V's barriers are 13 kJ/mol (17%) off on average, which is over a hundredfold in rate. It orders 49 of 53 clearly different pairs of molecules' rates rightly, but its differences are about as far off as the measured ones are large. Against 19 etch rates of Si, Ge and their compounds, each taken as one site's barrier, it's 27 kJ/mol (30%) off, and orders only 16 of 21 clear pairs rightly, so it doesn't predict selectivities. Its 22 activation energies are 30 kJ/mol (51%) too low on average. No molecule tested an oxidation, fluoride's attack on Si, or any bond of Si or Ge but Si–O, and nothing tested HfO₂, ZrO₂, a low-k film or any III–V compound but AlN. For Si–Si and Si–H bonds, ωB97M-V's barriers are 4 kJ/mol (5%) off on average against five etch rates of silicon, in baths with no oxidant. In our oxidations by peroxides, ωB97M-V is on average 14 kJ/mol (about 12% of the barrier) above CCSD(T) at 100 highest saddles whose O–O is over 1.7 Å, by up to 49, but on average level with it at 292 shorter ones. So a barrier with a long O–O is probably too high, and its choice between two mechanisms with unlike O–O lengths is unreliable. The products' complex is the lowest oxidised form that was found, which may lie further steps beyond the last saddle. In our own tests, three new searches in place of the one, with an earlier and less thorough way of following them up, moved 102 barriers by 4 kJ/mol (6%) on average, 13 of them by over 10, and by at most 26. Converging and vibrating the structures again in a triple-zeta basis on every atom moved 21 smaller cases' barriers by 1.2 kJ/mol (1.4%) on average, and by at most 4. The forces leave out the grid's response. Adding it, on a finer grid, moved 34 structures' free energies by 0.3 kJ/mol on average (0.4% of a typical barrier), and by at most 3.", "separate_reactants": {"about": "The zero of every level is the cluster alone at 1 mol/L, and the etchant together with its waters at 1 mol/L, each in the continuum.", "cluster": {"centre": "Si2", "centre's_charge": 0.78, "centre's_neighbours": [{"atoms": "Si2–Si10", "group": "SiH(Si)(Si), which leaves", "length_ang": 2.346, "bond_order": 0.96, "charge": -0.01}, {"atoms": "Si2–F1", "group": "F", "length_ang": 1.648, "bond_order": 0.6, "charge": -0.59, "hydrogen_bonds_accepted": 0, "angle_from_the_leaving_atom": 109}, {"atoms": "Si2–Si3", "group": "SiH(Si)(Si)", "length_ang": 2.346, "bond_order": 0.96, "charge": -0.01, "angle_from_the_leaving_atom": 111}, {"atoms": "Si2–H12", "group": "H", "length_ang": 1.487, "bond_order": 0.92, "charge": -0.13, "angle_from_the_leaving_atom": 111}], "highest_filled_eV": -9.369, "lowest_empty_eV": 0.244}, "etchant_with_its_waters": {"molecules": "H₂O₂ + 3 H₂O", "highest_filled_eV": -10.452}}, "mechanism": "oxidation in several steps", "lowest_path_found": [{"point": "the reactants' complex", "molecules": "Si₁₀H₁₅F + H₂O₂ + 3 H₂O", "free_energy_at_25_C_kJ_per_mol": {"ωB97M-V": 24.0, "PBE0-D3(BJ)": 33.0, "r²SCAN-D4": 28.1, "LC-ωPBE-D3(BJ)": 28.9, "ωB97M-V in C-PCM": 25.5}, "energy_without_thermal_terms_by_ωB97M-V_kJ_per_mol": -34.3, "centre": "Si2", "centre's_charge": 0.76, "centre's_neighbours": [{"atoms": "Si2–Si10", "group": "SiH(Si)(Si), which leaves", "length_ang": 2.354, "bond_order": 0.95, "charge": -0.0}, {"atoms": "Si2–F1", "group": "F", "length_ang": 1.68, "bond_order": 0.53, "charge": -0.62, "hydrogen_bonds_accepted": 0, "angle_from_the_leaving_atom": 101}, {"atoms": "Si2–Si3", "group": "SiH(Si)(Si)", "length_ang": 2.349, "bond_order": 0.96, "charge": 0.01, "angle_from_the_leaving_atom": 112}, {"atoms": "Si2–H17", "group": "H", "length_ang": 1.478, "bond_order": 0.93, "charge": -0.13, "angle_from_the_leaving_atom": 119}]}, {"point": "saddle 1", "what": "Between the two ends of its descents, Si2–O12 forms and H38 moves from O12 to O16.", "unstable_mode_per_cm": "353i", "that_mode_mostly_changes": ["O12–H38", "O16–H38"], "free_energy_at_25_C_kJ_per_mol": {"ωB97M-V": 37.2, "PBE0-D3(BJ)": 41.1, "r²SCAN-D4": 33.6, "LC-ωPBE-D3(BJ)": 38.0, "ωB97M-V in C-PCM": 45.1}, "energy_without_thermal_terms_by_ωB97M-V_kJ_per_mol": -10.7, "note": "By ωB97M-V, with the thermal terms, it lies under a neighbouring minimum, and so is no barrier from that side.", "centre": "Si2", "centre's_charge": 0.8, "centre's_neighbours": [{"atoms": "Si2–Si10", "group": "SiH(Si)(Si), which leaves", "length_ang": 2.365, "bond_order": 0.92, "charge": -0.01}, {"atoms": "Si2–F1", "group": "F", "length_ang": 1.742, "bond_order": 0.44, "charge": -0.66, "hydrogen_bonds_accepted": 0, "angle_from_the_leaving_atom": 93}, {"atoms": "Si2–Si3", "group": "SiH(Si)(Si)", "length_ang": 2.356, "bond_order": 0.94, "charge": 0.01, "angle_from_the_leaving_atom": 111}, {"atoms": "Si2–O12", "group": "O(O)", "length_ang": 2.01, "bond_order": 0.35, "charge": -0.47, "hydrogen_bonds_accepted": 1, "angle_from_the_leaving_atom": 86}, {"atoms": "Si2–H17", "group": "H", "length_ang": 1.484, "bond_order": 0.91, "charge": -0.15, "angle_from_the_leaving_atom": 125}], "other_changing_bonds": [{"atoms": "O12–H38", "length_ang": 1.271, "bond_order": 0.36}, {"atoms": "O16–H38", "length_ang": 1.151, "bond_order": 0.48}]}, {"point": "intermediate 1", "what": "an adduct", "molecules": "Si₁₀H₁₆O₂F⁻ + H₃O⁺ + 2 H₂O", "free_energy_at_25_C_kJ_per_mol": {"ωB97M-V": 41.9, "PBE0-D3(BJ)": 46.2, "r²SCAN-D4": 38.5, "LC-ωPBE-D3(BJ)": 44.0, "ωB97M-V in C-PCM": 52.1}, "energy_without_thermal_terms_by_ωB97M-V_kJ_per_mol": -11.6, "centre": "Si2", "centre's_charge": 0.81, "centre's_neighbours": [{"atoms": "Si2–Si10", "group": "SiH(Si)(Si), which leaves", "length_ang": 2.369, "bond_order": 0.91, "charge": -0.01}, {"atoms": "Si2–F1", "group": "F", "length_ang": 1.756, "bond_order": 0.43, "charge": -0.67, "hydrogen_bonds_accepted": 0, "angle_from_the_leaving_atom": 92}, {"atoms": "Si2–Si3", "group": "SiH(Si)(Si)", "length_ang": 2.359, "bond_order": 0.93, "charge": 0.0, "angle_from_the_leaving_atom": 111}, {"atoms": "Si2–O12", "group": "O(O)", "length_ang": 1.938, "bond_order": 0.4, "charge": -0.5, "hydrogen_bonds_accepted": 1, "angle_from_the_leaving_atom": 86}, {"atoms": "Si2–H17", "group": "H", "length_ang": 1.487, "bond_order": 0.9, "charge": -0.16, "angle_from_the_leaving_atom": 126}]}, {"point": "saddle 2", "what": "Between the two ends of its descents, Si10–O12 forms, Si2–Si10 breaks, O12–O13 breaks, H37 moves from O15 to O13 and H39 moves from O16 to O15.", "unstable_mode_per_cm": "538i", "that_mode_mostly_changes": ["O12–O13", "O13–H37", "Si10–O12"], "free_energy_at_25_C_kJ_per_mol": {"ωB97M-V": 87.9, "PBE0-D3(BJ)": 78.4, "r²SCAN-D4": 41.4, "LC-ωPBE-D3(BJ)": 108.4, "ωB97M-V in C-PCM": 98.4}, "energy_without_thermal_terms_by_ωB97M-V_kJ_per_mol": 30.5, "centre": "Si2", "centre's_charge": 0.94, "centre's_neighbours": [{"atoms": "Si2–Si10", "group": "SiH(Si)(Si), which leaves", "length_ang": 2.464, "bond_order": 0.69, "charge": 0.02}, {"atoms": "Si2–F1", "group": "F", "length_ang": 1.728, "bond_order": 0.46, "charge": -0.65, "hydrogen_bonds_accepted": 0, "angle_from_the_leaving_atom": 90}, {"atoms": "Si2–Si3", "group": "SiH(Si)(Si)", "length_ang": 2.357, "bond_order": 0.92, "charge": -0.02, "angle_from_the_leaving_atom": 109}, {"atoms": "Si2–O12", "group": "O(O)", "length_ang": 1.771, "bond_order": 0.56, "charge": -0.55, "hydrogen_bonds_accepted": 1, "angle_from_the_leaving_atom": 70}, {"atoms": "Si2–H17", "group": "H", "length_ang": 1.492, "bond_order": 0.88, "charge": -0.18, "angle_from_the_leaving_atom": 134}], "other_changing_bonds": [{"atoms": "Si10–O12", "length_ang": 2.501, "bond_order": 0.17}, {"atoms": "O12–O13", "length_ang": 1.659, "bond_order": 0.74}, {"atoms": "O13–H37", "length_ang": 1.382, "bond_order": 0.27}, {"atoms": "O15–H37", "length_ang": 1.085, "bond_order": 0.56}, {"atoms": "O15–H39", "length_ang": 1.047, "bond_order": 0.61}, {"atoms": "O16–H39", "length_ang": 1.477, "bond_order": 0.22}]}, {"point": "the products' complex", "molecules": "Si₁₀H₁₅OF + 4 H₂O", "free_energy_at_25_C_kJ_per_mol": {"ωB97M-V": -474.8, "PBE0-D3(BJ)": -451.4, "r²SCAN-D4": -464.7, "LC-ωPBE-D3(BJ)": -464.4, "ωB97M-V in C-PCM": -471.1}, "energy_without_thermal_terms_by_ωB97M-V_kJ_per_mol": -533.4, "centre": "Si2", "centre's_charge": 1.29, "centre's_neighbours": [{"atoms": "Si2–Si10", "group": "SiH(O)(Si)(Si), which leaves", "length_ang": 3.161, "bond_order": 0, "charge": 0.67}, {"atoms": "Si2–F1", "group": "F", "length_ang": 1.632, "bond_order": 0.61, "charge": -0.59, "hydrogen_bonds_accepted": 0}, {"atoms": "Si2–Si3", "group": "SiH(Si)(Si)", "length_ang": 2.342, "bond_order": 0.93, "charge": -0.05}, {"atoms": "Si2–O12", "group": "O(Si)", "length_ang": 1.638, "bond_order": 0.75, "charge": -0.99, "hydrogen_bonds_accepted": 1}, {"atoms": "Si2–H17", "group": "H", "length_ang": 1.475, "bond_order": 0.89, "charge": -0.16}]}], "barrier": {"at_25_C_kJ_per_mol": {"ωB97M-V": 87.9, "PBE0-D3(BJ)": 78.4, "r²SCAN-D4": 41.4, "LC-ωPBE-D3(BJ)": 108.4, "ωB97M-V in C-PCM": 98.4}, "range_over_the_methods_kJ_per_mol": 67.0, "that_range_as_percent_of_ωB97M-V's_barrier": 76, "by_ωB97M-V_it_runs": "from the separate reactants to saddle 2", "its_parts_by_ωB97M-V_kJ_per_mol": {"energy_in_a_vacuum": 23.5, "the_continuum": 7.0, "zero_point_energy": -1.2, "thermal_enthalpy": -2.7, "minus_T_times_entropy": 61.3}, "the_same_rise_by_the_structures'_B3LYP-D4_kJ_per_mol": 82.6}, "rates": [{"celsius": 25, "barrier_by_ωB97M-V_kJ_per_mol": 87.9, "log10_of_the_rate_per_second_with_1_mol_per_L_of_etchant": {"ωB97M-V": -2.6, "PBE0-D3(BJ)": -0.9, "r²SCAN-D4": 5.5, "LC-ωPBE-D3(BJ)": -6.2, "ωB97M-V in C-PCM": -4.4}, "log10_of_the_dilute_rate_constant_from_the_separate_reactants_by_ωB97M-V_L_per_mol_s": -2.6}, {"celsius": 80, "barrier_by_ωB97M-V_kJ_per_mol": 99.5, "log10_of_the_rate_per_second_with_1_mol_per_L_of_etchant": {"ωB97M-V": -1.8, "PBE0-D3(BJ)": -0.4, "r²SCAN-D4": 5.0, "LC-ωPBE-D3(BJ)": -4.9, "ωB97M-V in C-PCM": -3.4}}], "net_reaction": {"about": "That bond's reaction with the neutral reagent, between separate molecules in the continuum with no explicit water, each at 1 mol/L but for water, which is pure. The path's own products may differ from these, as by taking up water. Against eight measured equilibria, ωB97M-V's net reactions are 28 kJ/mol (109%) too favourable for the four in which HF replaces a borate's OH, and 6 (47%) off on average for the rest.", "smiles": "F[SiH]1[SiH]2[SiH2][SiH]3[SiH2][SiH]([SiH2]2)[SiH2][SiH]1[SiH2]3 + OO >> F[SiH]1O[SiH]2[SiH2][SiH]3[SiH2][SiH]([SiH2]2)[SiH2][SiH]1[SiH2]3 + O", "free_energy_at_25_C_kJ_per_mol": {"ωB97M-V": -500.2, "PBE0-D3(BJ)": -474.2, "r²SCAN-D4": -489.6, "LC-ωPBE-D3(BJ)": -488.8, "CCSD(T)": -506.0, "ωB97M-V in C-PCM": -502.4}, "energy_without_thermal_terms_by_ωB97M-V_kJ_per_mol": -515.2}, "starts_in_the_search": 6721, "series": ["A bond on an edge of a ten-atom cage cut from silicon and capped with H, as on a (100) face, in which what changes is the centre's groups", "SiHF–Si on an edge of a ten-atom cage cut from silicon and capped with H, as on a (100) face with each etchant"], "structures_ang": {"the separate cluster": ["F -0.754 -3.280 1.879", "Si 0.058 -1.846 1.924", "Si 1.551 -1.776 0.116", "Si 2.694 0.276 0.204", "Si 1.166 2.051 0.071", "Si -0.038 1.891 -1.937", "Si -1.201 -0.147 -2.011", "Si 0.331 -1.922 -1.885", "Si -2.692 -0.261 -0.201", "Si -1.504 -0.098 1.818", "Si -0.322 1.932 1.881", "H 0.779 -1.851 3.225", "H 2.516 -2.908 0.225", "H 3.473 0.363 1.470", "H 3.652 0.344 -0.934", "H 1.904 3.347 0.119", "H -1.000 3.023 -2.037", "H 0.899 1.978 -3.092", "H -1.965 -0.242 -3.289", "H -0.391 -3.223 -1.938", "H 1.267 -1.865 -3.041", "H -3.677 0.852 -0.287", "H -3.442 -1.546 -0.240", "H -2.432 -0.191 2.981", "H -1.295 3.058 1.814", "H 0.423 2.041 3.166"], "the reactants' complex": ["F -2.351 -2.426 -1.831", "Si -0.890 -1.790 -1.301", "Si -0.901 0.302 -2.370", "Si -3.149 0.985 -2.258", "Si -3.825 1.129 -0.011", "Si -2.502 2.749 1.056", "Si -0.246 2.107 0.965", "Si 0.366 1.955 -1.294", "Si -0.031 0.062 2.091", "Si -1.303 -1.588 1.007", "Si -3.551 -0.908 1.130", "O 1.433 -1.083 -0.588", "O 2.305 -1.169 -1.731", "O 4.269 0.402 -0.672", "O 4.629 -1.259 1.544", "O 2.527 -2.892 0.976", "H 0.032 -2.842 -1.780", "H -0.493 0.177 -3.800", "H -3.314 2.328 -2.884", "H -4.028 0.036 -2.996", "H -5.259 1.540 0.052", "H -2.681 4.069 0.386", "H -2.932 2.899 2.475", "H 0.591 3.141 1.641", "H 0.039 3.261 -1.936", "H 1.829 1.748 -1.448", "H -0.584 0.227 3.466", "H 1.396 -0.328 2.234", "H -1.136 -2.902 1.695", "H -3.950 -0.711 2.553", "H -4.445 -1.949 0.552", "H 1.803 -1.798 0.018", "H 3.047 -0.570 -1.459", "H 5.071 0.562 -1.197", "H 3.898 1.285 -0.505", "H 4.506 -0.744 2.357", "H 4.537 -0.606 0.813", "H 3.300 -2.351 1.283", "H 1.990 -3.047 1.768"], "saddle 1": ["F -1.068 3.159 -0.718", "Si -1.035 1.460 -1.099", "Si -2.559 0.851 0.592", "Si -2.248 2.325 2.392", "Si -0.022 2.216 3.134", "Si 0.393 0.033 3.891", "Si 0.111 -1.484 2.120", "Si -2.105 -1.318 1.365", "Si 1.657 -0.952 0.434", "Si 1.203 1.202 -0.376", "Si 1.511 2.686 1.417", "O -0.931 -0.469 -1.654", "O -2.206 -0.879 -2.211", "O 2.847 -0.150 -3.700", "O 0.941 -3.830 -2.840", "O 0.477 -1.294 -3.437", "H -1.452 1.710 -2.501", "H -3.985 0.930 0.155", "H -2.590 3.722 2.007", "H -3.133 1.958 3.537", "H 0.185 3.172 4.263", "H 1.781 -0.066 4.427", "H -0.541 -0.308 5.001", "H 0.366 -2.870 2.615", "H -3.012 -1.670 2.496", "H -2.350 -2.331 0.295", "H 3.023 -0.988 1.033", "H 1.624 -1.980 -0.640", "H 2.189 1.560 -1.442", "H 1.371 4.100 0.970", "H 2.887 2.537 1.974", "H 0.657 -2.259 -3.224", "H -2.426 -1.655 -1.663", "H 2.973 0.217 -4.590", "H 2.939 0.611 -3.102", "H 1.156 -3.874 -1.894", "H 0.148 -4.382 -2.938", "H -0.145 -0.856 -2.574", "H 1.367 -0.835 -3.515"], "intermediate 1": ["F -1.083 3.143 -0.708", "Si -1.073 1.431 -1.099", "Si -2.567 0.868 0.636", "Si -2.215 2.349 2.422", "Si 0.025 2.237 3.121", "Si 0.442 0.055 3.884", "Si 0.124 -1.470 2.127", "Si -2.104 -1.301 1.407", "Si 1.646 -0.951 0.415", "Si 1.179 1.196 -0.404", "Si 1.527 2.690 1.373", "O -0.952 -0.427 -1.637", "O -2.225 -0.869 -2.185", "O 2.816 -0.225 -3.709", "O 0.891 -3.822 -2.847", "O 0.467 -1.324 -3.454", "H -1.536 1.725 -2.482", "H -4.006 0.944 0.239", "H -2.558 3.746 2.036", "H -3.076 1.996 3.588", "H 0.256 3.197 4.241", "H 1.837 -0.048 4.399", "H -0.476 -0.273 5.012", "H 0.383 -2.854 2.627", "H -2.993 -1.664 2.549", "H -2.360 -2.312 0.337", "H 3.020 -0.993 0.997", "H 1.595 -1.989 -0.649", "H 2.154 1.540 -1.486", "H 1.386 4.103 0.923", "H 2.912 2.540 1.909", "H -0.095 -0.887 -2.655", "H -2.446 -1.619 -1.602", "H 2.966 0.100 -4.612", "H 2.905 0.561 -3.143", "H 1.153 -3.867 -1.912", "H 0.083 -4.358 -2.905", "H 0.628 -2.297 -3.221", "H 1.370 -0.870 -3.535"], "saddle 2": ["F -2.893 0.988 1.693", "Si -1.370 0.174 1.734", "Si 0.018 2.078 1.676", "Si 1.994 1.635 0.492", "Si 1.528 0.954 -1.706", "Si 0.360 2.695 -2.765", "Si -1.647 3.110 -1.619", "Si -1.118 3.801 0.561", "Si -2.917 1.134 -1.624", "Si -1.747 -0.615 -0.569", "Si 0.191 -0.973 -1.826", "O -0.189 -1.082 1.330", "O 0.962 -1.327 2.500", "O -0.735 -3.806 1.028", "O 2.775 -2.345 1.173", "O 1.767 -4.512 0.375", "H -1.661 -0.385 3.087", "H 0.376 2.558 3.047", "H 2.825 2.872 0.410", "H 2.822 0.607 1.181", "H 2.813 0.720 -2.432", "H 0.071 2.326 -4.181", "H 1.194 3.931 -2.787", "H -2.404 4.186 -2.326", "H -0.279 5.032 0.473", "H -2.363 4.172 1.291", "H -3.169 0.762 -3.048", "H -4.244 1.365 -0.991", "H -2.612 -1.831 -0.588", "H -0.135 -1.193 -3.267", "H 0.945 -2.167 -1.362", "H -0.617 -2.838 1.161", "H 0.533 -2.024 3.029", "H 0.806 -4.340 0.584", "H -1.034 -4.146 1.885", "H 2.965 -1.756 0.422", "H 1.981 -1.893 1.759", "H 1.810 -4.620 -0.589", "H 2.402 -3.245 0.788"], "the products' complex": ["F 0.623 0.689 3.256", "Si 0.968 0.665 1.661", "Si -0.475 2.177 0.604", "Si -2.512 2.168 1.770", "Si -3.600 0.106 1.510", "Si -4.062 -0.185 -0.774", "Si -2.051 -0.322 -1.980", "Si -0.784 1.631 -1.660", "Si -0.928 -2.262 -1.287", "Si -0.399 -2.106 0.993", "Si -2.312 -1.693 2.300", "O 0.733 -0.875 1.156", "O 2.744 -0.531 -2.490", "O 3.581 1.825 -1.360", "O 4.992 0.314 0.472", "O 3.267 -1.779 -0.093", "H 2.411 0.955 1.558", "H 0.163 3.520 0.708", "H -2.260 2.456 3.208", "H -3.388 3.243 1.226", "H -4.878 0.140 2.279", "H -4.848 -1.432 -0.982", "H -4.875 0.963 -1.263", "H -2.352 -0.432 -3.437", "H -1.515 2.764 -2.293", "H 0.536 1.504 -2.332", "H 0.316 -2.467 -2.078", "H -1.820 -3.437 -1.491", "H 0.271 -3.344 1.472", "H -3.139 -2.930 2.221", "H -1.925 -1.476 3.721", "H 2.863 -1.069 -1.668", "H 1.802 -0.605 -2.707", "H 2.834 2.303 -0.968", "H 3.179 1.047 -1.820", "H 4.545 0.937 -0.154", "H 5.888 0.201 0.119", "H 2.474 -1.562 0.427", "H 3.933 -1.101 0.177"]}, "run_times": ["search by a learned potential (OrbMol-v2) plus a model of solvation (39 atoms): 945 s on 32 vCPUs (Intel Xeon).", "convergence of saddles, with the descents to their ends, by B3LYP-D4 in C-PCM water, in PySCF, 2 runs (39 atoms): 1,912 to 2,545 s each on 32 vCPUs (AMD EPYC, Intel Xeon).", "relaxation of the lowest candidates by B3LYP-D4 in C-PCM water, in PySCF, 3 runs (39 atoms): 1,124 to 1,485 s each on 32 vCPUs (AMD EPYC).", "vibrations by B3LYP-D4 in C-PCM water, in PySCF, 12 runs (26 to 39 atoms): 704 to 2,155 s each on 32 vCPUs (AMD EPYC, Intel Xeon).", "search by a learned potential (OrbMol-v2) plus a model of solvation, 3 runs (13 to 27 atoms): 46 to 372 s each on 16 vCPUs (AMD EPYC).", "relaxation of the lowest candidates by B3LYP-D4 in C-PCM water, in PySCF, 2 runs (26 to 27 atoms): 101 to 117 s each on 16 vCPUs (AMD EPYC, Intel Xeon).", "relaxation of the lowest candidates by B3LYP-D4 in C-PCM water, in PySCF, 3 runs (3 to 13 atoms): 17 to 130 s each on 4 vCPUs (AMD EPYC).", "vibrations by B3LYP-D4 in C-PCM water, in PySCF, 3 runs (3 to 13 atoms): 7 to 184 s each on 4 vCPUs (AMD EPYC, Intel Xeon).", "search by a learned potential (OrbMol-v2) plus a model of solvation, 2 runs (3 to 4 atoms): 10 to 60 s each on 4 vCPUs (AMD EPYC).", "def2-TZVPD single points in PySCF, in four functionals in SMD water, and in ωB97M-V also in C-PCM and a vacuum, 5 runs (39 atoms): 854 to 1,175 s each on 16 vCPUs (AMD EPYC, Intel Xeon).", "def2-TZVPD single points in PySCF, in four functionals in SMD water, and in ωB97M-V also in C-PCM and a vacuum, 2 runs (26 to 27 atoms): 558 to 660 s each on 8 vCPUs (AMD EPYC, Intel Xeon).", "def2-TZVPD single points in PySCF, in four functionals in SMD water, and in ωB97M-V also in C-PCM and a vacuum, 3 runs (3 to 13 atoms): 18 to 108 s each on 4 vCPUs (AMD EPYC, Intel Xeon)."]}